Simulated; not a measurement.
{"formula": "KSrUBr6", "space_group": "P-31c", "property": "refractive index and optical absorption", "method": {"name": "r²SCAN+U by independent particles, moved to HSE06's gap, without excitons, local fields, phonons or spin–orbit coupling", "program": "dft", "known_error": "We have no test on magnets, and in our tests on 54 other crystals with direct gaps over 1.2 eV, it missed the refractive index measured below the gap by 3% on average."}, "notes": ["In a magnet one shift for all transitions is crude, and those within an ion's own shell, which colour many such crystals, are missing. With uranium, spin–orbit coupling could lower the edge by anything from almost nothing to about 1.2 eV, and no value from this spectrum is corrected for that. If p, d or f levels of uranium form a band edge, spin–orbit coupling mixes them, which can brighten a weak or forbidden transition, though not one that parity forbids. r²SCAN+U misplaces the f levels of uranium, so the transitions from or to them are unreliable.", "Spin–orbit coupling, which is left out, splits a partly filled f shell, and may change the gap and this spectrum markedly.", "The onsets share the error of HSE06's gap. We have no test on such magnets, and in our tests on four magnetic dioxides of actinides HSE06 missed the measured gap by 0.3 eV on average.", "The remaining notes are on the crystal's structure and ground state.", "The ground state's moments on uranium are the spins alone, without the orbital moments that spin–orbit coupling brings. The real moments on uranium, and their order, may be quite different, or they may vanish.", "In our tests on UO₂, CeO₂ and CeF₃, the gap in r²SCAN+U was about 1 to 3 eV too narrow (against the measured gaps in Chen and Kaltsoyannis, J. Phys. Chem. C 126, 11426, 2022; Lukens et al., Chemical Science, 2023; and Itoh et al., Journal of Luminescence, 2009).", "With spin–orbit coupling a gap in r²SCAN+U is usually too narrow, so it needn't be nearer the real one than the gap without.", "r²SCAN+U can choose the wrong magnetic order, or give one to a crystal that really has none."], "caution": "The crystal's structure or ground state is in some doubt; see the notes after the results.", "structure": {"cell": {"a": 7.773, "c": 13.799}, "sites": [["K", "2b", 0, 0, 0], ["Sr", "2c", "1/3", "2/3", 0.25], ["U", "2d", "2/3", "1/3", 0.25], ["Br", "12i", 0.012, 0.3667, 0.6299]], "relaxed_in": "r²SCAN+U (U = 1 eV on uranium)", "starting_structure": "a calculated one from the Alexandria database"}, "values": {"refractive_index_at_long_wavelengths": 1.71, "electronic_permittivity": 2.94, "refractive_index_at_589_nm": 1.76, "refractive_index_at_589_nm_by_polarisation": {"across c": 1.76, "along c": 1.74}, "birefringence_at_long_wavelengths": 0.022, "birefringence_at_589_nm": 0.025, "abbe_number": 21, "onset_of_direct_absorption_at_1_per_μm_eV": 3.28, "onset_above_band_gap_eV": 0.0, "onset_of_direct_absorption_at_10_per_μm_eV": 3.55, "direct_absorption_at_589_nm_per_μm": 0, "efficiency_of_an_ideal_solar_cell_0.5_μm_thick_by_direct_absorption_percent": 2.0}, "ground_state": {"method": "r²SCAN+U", "program": "dft", "energy_above_hull_meV_per_atom": 30, "magnetic_order": "ferromagnetic", "kind_of_order_is_decided_in_this_method": false}, "notes_on_the_results": {"notes": ["Every transition is moved up by 0.70 eV, which makes the least direct gap 3.28 eV, as in HSE06. That is also its band gap.", "The transition across r²SCAN+U's least direct gap, at M, is weak: its Kane energy 2|p|²/m is 0.05 eV, as a mean over polarisations (0.06 across c and 0.04 along c). Several states lie at each end, and the Kane energy is summed over those at one end. The first transition at that point whose mean Kane energy is 1 eV or more lies 2.92 eV higher.", "Up to 10 eV, the mean ε₂, smoothed by 0.1 eV, has peaks of 1.3 at 3.7 eV, 3.7 at 7.0 eV and 4.3 at 8.7 eV.", "The remaining notes are on the crystal's structure and ground state.", "The magnetic order is undecided, since the lowest states are too close to rank with confidence. The spins lie 7.8 Å or more apart and hardly couple, so they would be paramagnetic at all but the lowest temperatures."]}, "run_times": {"this_property": ["HSE06 single point with band energies (18 atoms, 12 k-points, bands at 2 k-points, spin-polarised): 5.7 min on 16 vCPUs (Intel Xeon).", "HSE06 single point with band energies (18 atoms, 12 k-points, bands at 2 k-points, spin-polarised): 3.8 min on 32 vCPUs (Intel Xeon).", "PBEsol+U single point, 5 runs (18 atoms, 2×2×2 k-mesh, spin-polarised): 22 s to 6.8 min each on 4 vCPUs (Intel Xeon), summing to 16 min.", "PBEsol+U search for the lowest filling of the orbitals (18 atoms, 2×2×2 k-mesh, spin-polarised, light settings): 9.2 min on 4 vCPUs (Intel Xeon).", "r²SCAN+U single point with independent-particle optics, 2 runs (18 atoms, 75 k-points, spin-polarised): 76 s (1 k-point for the optics, 81 empty bands) and 23 min (154 empty bands, k·p interpolation between the k-points) on 16 vCPUs (Intel Xeon).", "Together these used 12 vCPU-hours."]}}